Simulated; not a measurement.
{"formula": "Sr2NiZnGa2", "space_group": "Ibam", "property": "electric field gradients and quadrupole couplings", "method": {"name": "r²SCAN", "program": "dft", "known_error": "In our tests on 74 crystals, 83 quadrupole couplings of various elements lay typically 10% from the measured ones, and within 25% four times in five, though small ones can be far off."}, "notes": ["The gradients are for atoms at rest. Vzz is the tensor's principal value of largest size. A coupling is the size of eQVzz/h, for the isotope's tabulated quadrupole moment Q (Stone, IAEA, INDC(NDS)-0833, 2021)."], "caution": "Some of these results are doubtful; see the notes after them.", "structure": {"cell": {"a": 6.189, "b": 14.712, "c": 6.191}, "sites": [["Sr", "8j", 0.2427, 0.3403, 0], ["Ni", "4a", 0, 0, 0.25], ["Zn", "4b", 0.5, 0, 0.25], ["Ga", "8j", 0.2264, 0.0862, 0]], "relaxed_in": "r²SCAN", "starting_structure": "a calculated one from the Alexandria database"}, "values": {"sites": {"Sr": {"Vzz_1e21_V_per_m2": 1.61, "asymmetry": 0.09, "isotope": "87Sr", "quadrupole_coupling_size_MHz": 11.9, "highest_NQR_line_MHz": 1.98}, "Ni": {"Vzz_1e21_V_per_m2": null}, "Zn": {"Vzz_1e21_V_per_m2": -0.66, "asymmetry": 0.26, "isotope": "67Zn", "quadrupole_coupling_size_MHz": 1.95, "highest_NQR_line_MHz": 0.577}, "Ga": {"Vzz_1e21_V_per_m2": 3.03, "asymmetry": 0.17, "Vzz_axis": "at 79° to its shortest bond (to Ni)", "isotope": "69Ga", "quadrupole_coupling_size_MHz": 12.5, "highest_NQR_line_MHz": 6.29}}}, "ground_state": {"method": "r²SCAN", "program": "dft", "energy_above_hull_meV_per_atom": 63, "magnetic_order": "none"}, "notes_on_the_results": {"notes": ["In 10²¹ V/m², Vzz comes out as −0.68 (asymmetry 0.07) at Ni. That isn't given as a value, since it changes much with the k-points.", "By Löwdin's projections, Ga's p orbital along the axis of Vzz holds 0.92 electrons, and the two across it 0.90 each on average. These counts move charge from anions to cations, so they compare only between sites with like neighbours, and to about 0.03 electron. In our tests an imbalance of under 0.2 electron followed the gradient poorly.", "At Sr and Zn, a coarser mesh of k-points may change the gradient by up to a quarter, or by 0.04 × 10²¹ V/m² where it is small."]}, "run_times": {"this_property": ["r²SCAN single point with electric field gradients, 2 runs (12 atoms): 19 s (320 k-points) and 29 s (864 k-points) on 16 vCPUs (AMD EPYC).", "r²SCAN single point (12 atoms, 320 k-points): 85 s on 16 vCPUs (AMD EPYC).", "Together these used 35 vCPU-minutes."]}}